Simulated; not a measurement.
{"material": "amorphous SiO₂/largely crystalline HfO₂ with an oxide layer of 75% Ag and 25% Be", "family": "dipole layers between amorphous silica and largely crystalline hafnia", "design": {"dopant": "Be", "codopant": "Ag", "share": 75}, "added_cations_1e14_per_cm2": {"Ag": 5.44, "Be": 1.81}, "method": "Learned potentials made this structure. NEP89 quenched the two films, and PET-MAD relaxed them, and then, with every mass set to 25 u, melted the middle of the stack at 5000 K, held it at 3200 K for 4.5 ps, cooled it to 1400 K in 9 ps and then to 100 K, and relaxed it. r²SCAN at 500 eV (PAW, Γ point, dipole correction) then relaxed it for up to 12 steps, towards 0.12 eV/Å. Atoms tagged 0 stayed where the potentials put them, and those tagged 2 moved as one body. The undoped stacks' and crystalline oxides' values were calculated beforehand in the DFT code, with the same PAW files. A threshold shift is the vacuum step of a blank, which is the same stack with a layer of HfO₂, less this stack's.", "check_against_measurements": "This method missed its check: for six elements, differences between mean shifts were 0.32 V off, where 0.25 was allowed and predicting no change gives 0.44. That supports a large change's direction, and not its size. The other quantities are unchecked. No measured shift was compared for Ag. No measured shift was compared for Be.", "limits": "There is no silicon channel, gate metal or fixed charge, and the layer was put at the interface by hand. The potentials have no explicit long-range electrostatics. PET-MAD's energies favour large dipoles more than r²SCAN's do, so it probably exaggerates differences between layers. The slab's free faces can set its gap. The melt's height is fixed by an assumed volume for each oxide, which the added thickness mostly repeats.", "note": "This is one small glass. Its step scatters from glass to glass by 0.6 to 1.2 V, depending on the layer, so only the mean of many is a prediction. A state's shares are as the DFT code divides it among the atoms, and another division would give other shares.", "zero_of_the_shifts": "The blank only adds HfO₂ to HfO₂, which should shift nothing, yet its vacuum step lies 0.26 ± 0.05 V from that of the stack with no layer, for an unknown cause. So the zero of these shifts is unsure by about that much, and those from the blank were mostly more negative than the measured ones.", "threshold_shift_of_all_cells_V": {"mean": -0.872, "standard_error": 0.078, "cells": 122, "mean_from_the_stack_with_no_layer": -0.612}, "r2SCAN": {"vacuum_step_hafnia_less_silica_eV": -1.217, "slab_gap_eV": 2.755, "highest_filled_state_shares": {"Si": 0.01, "O": 0.45, "Hf": 0.01, "Ag": 0.52, "Be": 0.01}, "lowest_empty_state_shares": {"Si": 0.07, "O": 0.45, "Hf": 0.02, "Ag": 0.46, "Be": 0.01}, "threshold_shift_V": -0.388, "largest_force_left_eV_per_angstrom": 0.07, "dopants": {"Ag": {"effective_coordination_number": 3.42, "oxygen_bond_angstrom": 2.356, "share_of_its_oxygens_on_Si": 0.67, "share_of_its_oxygens_on_Hf": 0.44}, "Be": {"effective_coordination_number": 2.99, "oxygen_bond_angstrom": 1.544, "share_of_its_oxygens_on_Si": 0.5, "share_of_its_oxygens_on_Hf": 0.5}}, "Si_O_Si_bridges": 45, "oxygens_on_one_Si": 7, "O_O_bonds": 0}, "structure_from_the_learned_potentials": {"cell_angstrom": [10.5, 10.5, 28.0], "elements": "Si Si O O Si O O Si O Si Si Si O O O O Si Si O O O O Si O O O O O Si O Si O O O O O Si O Si O Si O O O O O O O O O Si O Si Si Si Si O Si O O O O O Si Si O O O O O O Si O Hf O Hf O O O O O O O O O Hf O Hf Hf O O O O O O Hf Hf O Hf Hf O O O O O O Hf Hf O Hf Hf Hf O O Hf O Hf O O Hf O Hf O O Hf Hf O Hf O O O O O O Hf O O O O Hf O Hf O O O Ag Ag Ag Ag Ag Ag O O Be O Be O", "tags": "0110000100011010001011010101101001010110101110000001011100011110110101012221211111212112122112121111211222211121222122222222121122211122112211111111111111111", "positions_angstrom": [[4.136, 7.156, 6.204], [7.411, 9.737, 12.064], [7.83, 3.136, 11.221], [8.192, 3.64, 8.523], [0.783, 10.255, 5.856], [3.46, 0.611, 8.888], [5.888, 6.121, 8.423], [3.933, 6.386, 11.492], [10.328, 5.417, 7.801], [1.398, 2.364, 6.35], [1.23, 7.497, 5.775], [5.884, 9.209, 14.642], [7.933, 8.382, 11.202], [1.045, 3.868, 5.926], [2.311, 2.904, 9.791], [9.166, 0.664, 8.721], [3.33, 0.616, 7.281], [4.938, 7.411, 8.82], [4.978, 6.228, 12.679], [4.761, 0.127, 6.742], [8.494, 0.498, 12.026], [4.618, 9.565, 13.65], [5.347, 4.935, 7.401], [3.285, 0.432, 11.593], [4.253, 4.158, 8.31], [7.247, 9.142, 13.604], [7.31, 9.97, 6.957], [1.112, 6.227, 9.857], [8.948, 7.187, 10.684], [4.71, 5.647, 6.085], [8.717, 3.882, 10.033], [0.608, 2.029, 7.731], [0.932, 1.259, 5.221], [1.127, 0.792, 10.091], [3.703, 7.352, 7.763], [3.732, 4.953, 10.759], [5.804, 9.42, 7.026], [4.48, 2.378, 10.455], [0.026, 4.061, 13.61], [8.168, 1.87, 6.576], [0.011, 1.601, 9.178], [9.794, 10.191, 6.453], [7.215, 2.241, 13.591], [5.98, 10.418, 11.692], [2.431, 6.861, 11.998], [0.265, 6.257, 5.332], [1.03, 7.616, 7.405], [5.348, 8.243, 5.957], [2.071, 10.156, 6.875], [5.714, 8.797, 8.529], [7.937, 3.423, 6.949], [10.051, 2.948, 10.02], [8.584, 0.428, 7.2], [2.978, 1.395, 10.227], [3.761, 3.672, 9.785], [1.026, 6.228, 11.499], [6.418, 3.913, 6.772], [10.377, 4.962, 6.239], [2.784, 7.264, 5.347], [4.455, 7.424, 10.35], [10.256, 7.317, 11.727], [8.662, 5.526, 10.52], [9.756, 2.735, 12.988], [0.256, 6.779, 8.57], [4.614, 0.327, 12.568], [9.453, 5.096, 14.295], [2.973, 2.084, 6.651], [9.5, 7.613, 9.204], [0.846, 8.879, 5.005], [0.675, 4.872, 12.294], [8.918, 4.305, 5.994], [8.338, 2.113, 12.481], [3.551, 0.361, 22.931], [10.171, 7.358, 21.467], [6.037, 2.109, 21.167], [8.446, 5.531, 18.698], [6.035, 5.608, 21.174], [4.674, 7.259, 19.283], [4.671, 1.68, 13.496], [7.038, 2.156, 17.342], [2.075, 3.834, 19.086], [1.883, 9.226, 17.289], [0.786, 9.107, 21.175], [9.548, 5.082, 17.032], [0.784, 5.609, 21.181], [0.714, 7.557, 17.545], [9.846, 2.037, 17.374], [2.258, 2.109, 22.559], [5.78, 0.502, 17.515], [8.8, 3.857, 22.936], [8.76, 2.114, 20.972], [5.87, 7.803, 15.444], [9.892, 0.392, 19.382], [3.513, 2.116, 20.975], [7.395, 7.559, 18.532], [10.171, 3.859, 21.464], [3.221, 2.115, 18.883], [1.07, 3.701, 14.783], [0.649, 3.77, 17.589], [8.459, 2.112, 18.813], [6.036, 9.108, 21.172], [9.835, 9.294, 17.358], [9.897, 3.881, 19.261], [3.512, 9.107, 20.978], [3.549, 3.858, 22.934], [8.758, 5.608, 20.979], [2.257, 5.607, 22.564], [3.316, 9.137, 18.879], [4.804, 9.117, 17.502], [8.619, 9.098, 18.913], [2.257, 9.107, 22.562], [0.678, 0.409, 17.781], [8.8, 0.361, 22.926], [8.798, 7.358, 22.937], [7.506, 9.107, 22.56], [9.899, 7.275, 19.168], [10.174, 0.359, 21.459], [6.358, 3.857, 22.985], [3.508, 5.608, 20.977], [7.508, 2.109, 22.556], [3.548, 7.358, 22.932], [4.924, 0.359, 21.461], [6.361, 0.36, 22.985], [1.108, 3.857, 22.991], [3.137, 5.616, 18.85], [7.506, 5.607, 22.562], [6.934, 5.526, 17.232], [5.815, 3.788, 17.512], [1.111, 0.36, 22.985], [1.108, 7.36, 22.995], [6.358, 7.359, 22.988], [2.107, 0.36, 19.209], [4.641, 0.408, 19.335], [10.411, 7.168, 15.728], [4.92, 3.858, 21.46], [8.76, 9.105, 20.977], [4.621, 3.863, 19.249], [2.174, 7.431, 19.075], [0.786, 2.11, 21.172], [4.921, 7.356, 21.461], [7.384, 0.16, 18.761], [5.686, 7.2, 17.431], [7.351, 3.876, 19.07], [4.384, 5.6, 17.22], [1.826, 2.055, 17.295], [6.216, 4.476, 12.201], [4.6, 5.447, 14.709], [8.895, 8.245, 14.74], [0.654, 9.465, 11.167], [2.9, 2.745, 14.267], [7.447, 4.563, 14.83], [6.184, 10.455, 15.622], [4.5, 2.065, 17.335], [5.848, 2.357, 14.296], [1.576, 5.643, 17.407], [9.835, 5.771, 15.646], [5.633, 3.486, 15.382]]}, "structure_after_r2SCAN": {"cell_angstrom": [10.5, 10.5, 28.0], "elements": "Si Si O O Si O O Si O Si Si Si O O O O Si Si O O O O Si O O O O O Si O Si O O O O O Si O Si O Si O O O O O O O O O Si O Si Si Si Si O Si O O O O O Si Si O O O O O O Si O Hf O Hf O O O O O O O O O Hf O Hf Hf O O O O O O Hf Hf O Hf Hf O O O O O O Hf Hf O Hf Hf Hf O O Hf O Hf O O Hf O Hf O O Hf Hf O Hf O O O O O O Hf O O O O Hf O Hf O O O Ag Ag Ag Ag Ag Ag O O Be O Be O", "tags": "0110000100011010001011010101101001010110101110000001011100011110110101012221211111212112122112121111211222211121222122222222121122211122112211111111111111111", "positions_angstrom": [[4.136, 7.156, 6.204], [7.332, 9.718, 11.767], [7.787, 3.085, 11.136], [8.192, 3.64, 8.523], [0.783, 10.255, 5.856], [3.46, 0.611, 8.888], [5.888, 6.121, 8.423], [3.845, 6.352, 11.444], [10.328, 5.417, 7.801], [1.398, 2.364, 6.35], [1.23, 7.497, 5.775], [5.816, 9.071, 14.274], [7.854, 8.344, 10.968], [1.045, 3.868, 5.926], [2.229, 2.877, 9.67], [9.166, 0.664, 8.721], [3.33, 0.616, 7.281], [4.938, 7.411, 8.82], [4.858, 5.984, 12.609], [4.761, 0.127, 6.742], [8.434, 0.446, 11.783], [4.526, 9.398, 13.318], [5.347, 4.935, 7.401], [3.17, 0.39, 11.48], [4.253, 4.158, 8.31], [7.166, 9.081, 13.271], [7.31, 9.97, 6.957], [1.106, 6.253, 9.848], [8.91, 7.153, 10.597], [4.71, 5.647, 6.085], [8.697, 3.874, 10.023], [0.608, 2.029, 7.731], [0.932, 1.259, 5.221], [1.089, 0.787, 10.064], [3.703, 7.352, 7.763], [3.462, 5.004, 10.629], [5.804, 9.42, 7.026], [4.375, 2.451, 10.474], [-0.15, 3.991, 13.408], [8.168, 1.87, 6.576], [-0.02, 1.621, 9.162], [9.794, 10.191, 6.453], [7.247, 2.126, 13.498], [5.894, 10.376, 11.397], [2.371, 6.892, 12.001], [0.265, 6.257, 5.332], [1.03, 7.616, 7.405], [5.348, 8.243, 5.957], [2.071, 10.156, 6.875], [5.714, 8.797, 8.529], [7.937, 3.423, 6.949], [10.05, 2.966, 9.998], [8.584, 0.428, 7.2], [2.829, 1.37, 10.169], [3.635, 3.69, 9.726], [0.98, 6.226, 11.483], [6.418, 3.913, 6.772], [10.377, 4.962, 6.239], [2.784, 7.264, 5.347], [4.454, 7.401, 10.355], [10.186, 7.29, 11.68], [8.644, 5.506, 10.462], [9.776, 2.585, 12.787], [0.256, 6.779, 8.57], [4.558, 0.238, 12.345], [9.146, 4.982, 13.868], [2.973, 2.084, 6.651], [9.493, 7.61, 9.144], [0.846, 8.879, 5.005], [0.67, 4.82, 12.207], [8.918, 4.305, 5.994], [8.305, 2.032, 12.338], [3.318, 0.238, 22.37], [9.938, 7.236, 20.907], [5.804, 1.986, 20.607], [8.248, 5.428, 18.194], [5.802, 5.485, 20.614], [4.439, 7.145, 18.755], [4.689, 1.542, 13.284], [6.832, 2.043, 16.821], [1.847, 3.698, 18.464], [1.673, 9.089, 16.726], [0.553, 8.984, 20.614], [9.391, 5.135, 16.553], [0.55, 5.487, 20.62], [0.511, 7.412, 17.0], [9.65, 1.928, 16.809], [2.025, 1.987, 21.999], [5.589, 0.388, 17.055], [8.567, 3.735, 22.375], [8.527, 1.991, 20.411], [5.838, 7.645, 15.012], [9.696, 0.263, 18.806], [3.28, 1.993, 20.415], [7.181, 7.456, 18.063], [9.938, 3.736, 20.904], [2.993, 1.998, 18.32], [0.769, 3.72, 14.718], [0.448, 3.669, 16.928], [8.277, 2.021, 18.259], [5.803, 8.985, 20.611], [9.617, 9.153, 16.775], [9.669, 3.763, 18.684], [3.279, 8.984, 20.418], [3.316, 3.736, 22.373], [8.525, 5.485, 20.418], [2.024, 5.485, 22.003], [3.077, 9.018, 18.318], [4.586, 8.995, 16.966], [8.426, 8.99, 18.361], [2.024, 8.984, 22.002], [0.466, 0.282, 17.19], [8.567, 0.238, 22.365], [8.565, 7.236, 22.377], [7.273, 8.984, 21.999], [9.692, 7.182, 18.642], [9.941, 0.236, 20.898], [6.125, 3.735, 22.424], [3.275, 5.485, 20.417], [7.275, 1.987, 21.995], [3.315, 7.235, 22.372], [4.691, 0.236, 20.9], [6.128, 0.238, 22.425], [0.875, 3.734, 22.431], [2.907, 5.494, 18.316], [7.273, 5.484, 22.002], [6.745, 5.425, 16.722], [5.64, 3.692, 17.002], [0.878, 0.237, 22.425], [0.875, 7.238, 22.434], [6.125, 7.236, 22.427], [1.876, 0.248, 18.63], [4.401, 0.288, 18.793], [10.379, 7.049, 15.104], [4.687, 3.736, 20.899], [8.527, 8.982, 20.416], [4.39, 3.746, 18.704], [1.944, 7.319, 18.54], [0.553, 1.988, 20.611], [4.688, 7.234, 20.901], [7.186, 0.051, 18.263], [5.508, 7.092, 16.966], [7.143, 3.763, 18.542], [4.18, 5.504, 16.706], [1.646, 1.902, 16.674], [5.581, 3.8, 12.019], [3.846, 5.562, 14.499], [8.882, 8.238, 14.261], [0.662, 9.441, 11.176], [3.002, 2.828, 14.653], [6.892, 5.105, 14.128], [6.118, 10.315, 15.236], [4.293, 1.94, 16.782], [5.838, 2.254, 14.066], [1.435, 5.552, 16.845], [9.62, 5.732, 15.134], [5.408, 3.487, 14.926]]}, "run_times": ["melt and quench of 2 cells with the learned potential PET-MAD, 64 runs (157 atoms): 2,013 to 5,368 s each on 4 vCPUs (AMD EPYC, Intel Xeon).", "r²SCAN relaxation, 124 runs (157 atoms): 107 to 749 s each on 16 vCPUs (AMD EPYC, Intel Xeon).", "HSE06 single point, 4 runs (157 atoms): 592 to 692 s each on 16 vCPUs (AMD EPYC)."]}